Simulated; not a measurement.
{"step": "CH2CH* + O* → C2H2* + OH*", "face": "Rh(111)", "about": "Part of a network of reactions for the thermal atomic layer deposition of Rh on itself. The slab was cut from the crystal at rev-vdW-DF2's lattice (a = 3.811 Å), and is 6.6 Å thick, with its lowest 50% of atoms held. In rev-vdW-DF2's tests of this slab with Cl, CO and an adatom, a finer k-mesh than the energies' moved an energy of adsorption by up to 0.01 eV (0.6%), a wider cell (where the site was the same) by 0.04 eV (2.1%), and more held layers by 0.06 eV (3.0%), where the percentages are of those energies' mean size. The clean slab has no moment in rev-vdW-DF2, but r²SCAN+rVV10 has a magnetic state that is 3 meV an atom lower, which isn't used.", "method": "Plane-wave PAW DFT in our DFT code. rev-vdW-DF2 made the structures and vibrations, from starts that learned potentials proposed, and r²SCAN+rVV10, optB88-vdW and RPBE are single points on those structures. optB88-vdW is close kin to rev-vdW-DF2, so their agreement shows little, and RPBE has no dispersion, so it binds large fragments too weakly. A star marks what is adsorbed. Each fragment is alone in its cell on a clean face, where a film that grows is crowded and rough. Energies are electronic, with no zero-point energy unless they say so. The slab is Rh64, with its lowest 32 atoms held, in a cell of 1.01 nm² by 22.5 Å, with a dipole correction. Its k-mesh is 2×2 shifted for structures and 3×3 shifted for energies, which are extrapolated from a Gaussian smearing of 0.2 eV. Each energy had a search for lower electronic states. rev-vdW-DF2's also tested for a magnet, and the other methods have spin only where it found one. Wavenumbers are with the slab held still, so by the reduced mass the stretch of a bond to one of its atoms is too low, by up to about half where that atom is much the lighter. Reactants and products are each at their lowest found, and apart, from runs that aren't among those timed here. Atoms count as bonded within 1.22 times the sum of their covalent radii plus 0.1 Å, and hollows of different stacking aren't told apart.", "search": "The learned potential PET-MAD began 18 scans and 40 guesses with the bonds half made, and refined the lowest, which it also tried at 24 other places. DFT tried 3 of the lowest paths, and a lower one may exist. Moves between sites and conformers are taken to be faster than the step. One calculator jumped between all these structures, which is the likely cause of any warning on its trajectory's energy.", "known_errors": ["Against 15 barriers of small molecules on Ru, Rh, Ir and NiAl, derived from measurements (three are those of functionals that match molecular beams, one of them RPBE), the mean absolute error was 0.41 eV (46% of the mean size) in rev-vdW-DF2, 0.50 (55%) in r²SCAN+rVV10, 0.35 (39%) in optB88-vdW and 0.16 (18%) in RPBE. On average rev-vdW-DF2 put the 7 from the gas 0.56 eV (77%) too low, the 5 splittings on the surface 0.29 eV (31%) too low and the 3 recombinations 0.28 eV (22%) too high. In rev-vdW-DF2, 29 differences between them of over 0.2 eV (0.87 on average) were 58% off, and 86% had the right sign. So rev-vdW-DF2 missed our pass mark (0.2 eV and 25%, with differences under 50% off and 85% right in sign). RPBE met it. Trends between faces are barely tested. No measured case had a halogen, a precursor or a large ligand, or was on Mo or a silicide.", "A random 162 steps were searched again on PET-MAD alone, about three times as hard and from another seed. In rev-vdW-DF2 its top was over 0.1 eV lower (about 14% of a typical barrier) in 24, and that much higher in 11. Only 10 of the lower ones were converged saddles that lead to the products, and those were at most 0.5 eV lower.", "As a test of the program alone, VASP made r²SCAN+rVV10 single points on the same structures for 1099 steps of smaller fragments without spin. Its barriers differed from our DFT code's by a mean 0.004 eV (0.6% of their mean size), and by at most 0.03."], "outcome": "The top is a saddle that was converged on DFT's forces, with a negative curvature along its mode. DFT relaxations from its two sides gave the structures before and after it. Those could stop at 0.05 eV/Å, so either may be a shelf and no true minimum.", "top_above_the_reactants_eV": {"rev-vdW-DF2": 1.15, "r²SCAN+rVV10": 1.24, "optB88-vdW": 1.21, "RPBE": 1.24, "range": "0.09 eV, 7% of their mean size (0.09 eV without RPBE)"}, "reaction_energy_eV": {"rev-vdW-DF2": -0.13, "r²SCAN+rVV10": -0.17, "optB88-vdW": -0.11, "RPBE": -0.05, "range": "0.12 eV, 104% of their mean size (0.06 eV without RPBE)", "signs": "agree"}, "rates": {"about": "By transition-state theory, at kT/h over the highest in free energy of the top and the two sides, with no tunnelling, diffusion or count of equivalent paths. Where two fragments meet, a constant is per site, and is to be multiplied by both coverages. The adsorbate's atoms vibrate harmonically on a rigid slab, with imaginary modes and those under 50 cm⁻¹ raised to that, which understates the entropy of what is loosely bound.", "°C": [200, 300, 400], "forward": {"rev-vdW-DF2_zero_point_change_to_the_top_eV": -0.13, "rev-vdW-DF2_prefactor_over_the_top_at_300_°C_per_s": "7.9e+12", "log10_rate_constant_per_s": {"rev-vdW-DF2": [2.0, 4.0, 5.3], "r²SCAN+rVV10": [1.1, 3.2, 4.7], "optB88-vdW": [1.4, 3.5, 4.9], "RPBE": [1.1, 3.2, 4.7], "range": [0.9, 0.8, 0.6], "range_without_RPBE": [0.9, 0.8, 0.6]}}, "backward": {"rev-vdW-DF2_zero_point_change_to_the_top_eV": -0.13, "rev-vdW-DF2_prefactor_over_the_top_at_300_°C_per_s": "4.4e+12", "log10_rate_constant_per_s": {"rev-vdW-DF2": [0.4, 2.6, 4.1], "r²SCAN+rVV10": [-0.9, 1.4, 3.1], "optB88-vdW": [-0.1, 2.2, 3.7], "RPBE": [0.3, 2.5, 4.0], "range": [1.3, 1.2, 1.0], "range_without_RPBE": [1.3, 1.2, 1.0]}}}, "in_rev-vdW-DF2": {"apart": {"CH2CH*": "C to 3 Rh; H to 1 Rh; C to 1 Rh", "O*": "O to 3 Rh", "C2H2*": "C to 2 Rh (×2)", "OH*": "O to 3 Rh"}, "along_the_path": {"before": {"eV_against_the_top_on_the_structures_mesh": -1.1, "parting_C3–H5_Å": 1.09, "forming_H5–O6_Å": 3.06, "bonded": "C to 3 Rh; H to 1 Rh; C to 1 Rh; O to 3 Rh"}, "top": {"eV_against_the_top_on_the_structures_mesh": 0.0, "parting_C3–H5_Å": 1.41, "forming_H5–O6_Å": 1.35, "bonded": "C to 2 Rh (×2); H to 1 Rh; O to 3 Rh"}, "after": {"eV_against_the_top_on_the_structures_mesh": -1.18, "parting_C3–H5_Å": 2.77, "forming_H5–O6_Å": 0.98, "bonded": "C to 2 Rh (×2); O to 2 Rh"}}, "at_the_top": {"bonds_to_the_slab_Å": {"C1–Rh(s)": [2.0, 2.17], "C3–Rh(s)": [2.15, 2.23], "H5–Rh(s)": [1.88], "O6–Rh(s)": [2.02, 2.11, 2.18]}, "own_bonds_Å": {"C1–H2": 1.1, "C1–C3": 1.4, "C3–H4": 1.1}, "bader_charge_e": -0.86, "bader_charges_e": {"C1": -0.21, "H2": 0.08, "C3": -0.32, "H4": 0.08, "H5": 0.36, "O6": -0.83}, "work_function_eV": {"clean": 5.43, "with_it": 5.07}, "d_band_centre_of_the_bonded_atoms_when_clean_eV": -1.77, "largest_move_of_a_slab_atom_Å": 0.15, "wavenumbers_cm-1": "1573i 200 241 269 286 321 429 480 551 710 778 913 999 1097 1181 1342 2998 3014", "structure_Å": "C1 0.00 0.00 1.68; H2 0.03 0.77 2.46; C3 -0.65 -1.24 1.81; H4 -1.35 -1.50 2.61; H5 0.33 -2.27 1.83; O6 1.28 -3.14 1.44; Rh(s) -1.53 -0.05 0.14; Rh(s) 1.20 0.00 0.08; Rh(s) -0.24 -2.40 0.04; Rh(s) 1.19 -4.74 0.06; Rh(s) 2.57 -2.38 0.07"}}, "run_times": ["a search for a fragment's poses with the learned potential PET-MAD (69 atoms): 89 s on 16 vCPUs (AMD EPYC).", "a search for a step's saddles with the learned potential PET-MAD (70 atoms): 940 s on 16 vCPUs (AMD EPYC).", "rev-vdW-DF2 search for a saddle and its ends in our DFT code, with the learned potential PET-MAD choosing the steps (70 atoms): 918 s on 16 vCPUs (AMD EPYC).", "rev-vdW-DF2 relaxation of a slab in our DFT code (64 atoms): 27 s on 16 vCPUs (AMD EPYC).", "rev-vdW-DF2 single point on a slab in our DFT code, with a search for lower electronic states, 3 runs (64 to 70 atoms): 21 to 254 s each on 16 vCPUs (AMD EPYC).", "r²SCAN+rVV10 single point on a slab in our DFT code, with a search for lower electronic states, 2 runs (64 to 70 atoms): 103 to 125 s each on 16 vCPUs (AMD EPYC).", "optB88-vdW single point on a slab in our DFT code, with a search for lower electronic states, 2 runs (64 to 70 atoms): 43 to 49 s each on 16 vCPUs (AMD EPYC).", "RPBE single point on a slab in our DFT code, with a search for lower electronic states, 2 runs (64 to 70 atoms): 26 to 35 s each on 16 vCPUs (AMD EPYC).", "rev-vdW-DF2 force constants of an adsorbate by finite differences in our DFT code (70 atoms): 534 s on 16 vCPUs (AMD EPYC)."]}